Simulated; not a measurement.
{"formula": "Ba3CuNb2O9", "space_group": "C2/m", "property": "effective masses", "method": {"name": "r²SCAN without spin–orbit coupling or phonons, as the bare bands' conductivity masses, averaged over each edge's carriers at 300 K", "program": "The DFT code and BoltzTraP2 26.3.1", "known_error": "We have no test on magnets or on bands as narrow as its electrons', whose masses depend strongly on the functional, and whose real carriers often hop as small polarons."}, "notes": ["A carrier's mass is the harmonic mean over directions.", "The distance to the next band is the least at one k-point, among the states within 0.1 eV of the edge.", "The moments are held in their order, which a real crystal may have lost at 300 K. Another order, even of nearly the same energy, can halve or double a heavy mass.", "Values are capped at 50 mₑ. A heavier mass is only rough, and the interpolation's noise can make it far too light.", "The remaining notes are on the crystal's structure and ground state.", "r²SCAN can choose the wrong magnetic order, or give one to a crystal that really has none."], "caution": "Some of these results are doubtful; see the notes after them.", "values": {"electron_mass_mₑ": 3.6, "electron_masses_by_direction_mₑ": {"along b": 2.2, "at 21° from [10−1]": 3.0, "at 2° from [101]": 18}, "electron_density_of_states_mass_mₑ": 4.7, "effective_density_of_conduction_states_at_300_K_per_cm3": 2.6e+20, "distance_to_the_next_conduction_band_of_its_spin_eV": 1.45, "hole_mass_mₑ": 1.5, "hole_masses_by_direction_mₑ": {"along b": 0.88, "at 19° from [10−1]": 1.2, "along [101]": "over 50"}, "hole_density_of_states_mass_mₑ": 4.5, "effective_density_of_valence_states_at_300_K_per_cm3": 2.4e+20, "distance_to_the_next_valence_band_of_its_spin_eV": 0.47}, "structure": {"cell": {"a": 9.893, "b": 5.857, "c": 7.112, "beta": 92.64}, "sites": [["Ba", "2a", 0, 0, 0], ["Ba", "4i", 0.3359, 0, 0.3359], ["Cu", "2c", 0, 0, 0.5], ["Nb", "4i", 0.3295, 0, 0.8225], ["O", "2b", 0, 0.5, 0], ["O", "4e", 0.25, 0.25, 0], ["O", "4i", 0.1594, 0, 0.6723], ["O", "8j", 0.0937, 0.2628, 0.3227]], "relaxed_in": "r²SCAN", "starting_structure": "a calculated one from the Alexandria database"}, "ground_state": {"method": "r²SCAN", "program": "dft", "energy_above_hull_meV_per_atom": 0, "magnetic_order": "antiferromagnetic"}, "notes_on_the_results": {"notes": ["Holes: 0.88 mₑ along b, 1.19 at 19° from [10−1] and 3800 along [101], with a harmonic mean of 1.51. Their density-of-states mass, with all bands and valleys, is 4.55 mₑ. At the edge's own wavevector, the next band of its spin lies 0.50 eV lower. Among the states within 0.1 eV of the edge, that vertical distance falls to about 0.47 eV.", "The gap of these bands, 0.92 eV, is well under HSE06's, 3.51, but HSE06 can overstate the gaps of such compounds, so either may be the nearer.", "The magnetic cell is twice as large as the crystal's primitive cell. That folds the bands, so the next band can be the same one, brought from another wavevector.", "The remaining notes are on the crystal's structure and ground state.", "The crystal's relaxation began in space group P-3m1 with 15 atoms in the primitive cell, and didn't keep that symmetry.", "Without a U, the gap in r²SCAN of a compound with moments on an open d shell can be several times too narrow."]}, "run_times": {"this_property": ["r²SCAN single point with band energies, 6 runs (30 atoms, 108 k-points, spin-polarised): from 23 s (bands at 2 k-points) to 1.9 min (bands at 320 k-points) on 16 vCPUs (AMD EPYC), summing to 7.5 min.", "BoltzTraP2, band interpolation and Boltzmann transport (30 atoms, 6 bands, 539 irreducible k-points): 4 s on 4 vCPUs (Intel Xeon).", "Together these used 2.0 vCPU-hours."]}}